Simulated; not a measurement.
{"formula": "TiPt5Zn4", "space_group": "P4/mmm", "property": "plasma frequency and Fermi velocity", "method": {"name": "r²SCAN", "program": "The DFT code and BoltzTraP2 26.3.1", "known_error": "In our tests on 28 metals, its plasma frequencies missed the measured ones by 13% in the median and were mostly too high, most of all in the magnets Fe and FeSn, at 1.7 and 2.6 times the measured."}, "notes": ["BoltzTraP2 interpolated the bands from 3468 irreducible k-points. The sums over the Fermi surface are at 300 K, without spin–orbit coupling. The plasma frequency is Drude's, unscreened. All electrons are taken to have one mean free path λ, which isn't calculated. Correlations that make electrons heavier are left out.", "These are the figures of the magnetic order that is given, and can change much with that order.", "The remaining notes are on the crystal's structure and ground state.", "r²SCAN can give a metal moments that are too large, or that the real one lacks, and can choose the wrong order."], "caution": "The crystal's structure or ground state is in some doubt; see the notes after the results.", "structure": {"cell": {"a": 2.859, "c": 17.624}, "sites": [["Ti", "1a", 0, 0, 0], ["Pt", "1d", 0.5, 0.5, 0.5], ["Pt", "2h", 0.5, 0.5, 0.1047], ["Pt", "2h", 0.5, 0.5, 0.303], ["Zn", "2g", 0, 0, 0.2062], ["Zn", "2g", 0, 0, 0.4018]], "relaxed_in": "r²SCAN", "starting_structure": "a calculated one from the Alexandria database"}, "values": {"plasma_frequency_eV": 5.06, "rms_fermi_velocity_1e5_m_per_s": 6.51, "resistivity_times_mean_free_path_1e-16_ohm_m2": 13.6, "lowest_plasma_frequency_eV": 4.85, "highest_plasma_frequency_eV": 5.17, "resistivity_times_mean_free_path_along_best_axis_1e-16_ohm_m2": 12.5, "resistivity_times_mean_free_path_along_worst_axis_1e-16_ohm_m2": 16.7}, "ground_state": {"method": "r²SCAN", "program": "dft", "energy_above_hull_meV_per_atom": 24, "magnetic_order": "antiferromagnetic", "kind_of_order_is_decided_in_this_method": false}, "notes_on_the_results": {"notes": ["The plasma frequency is 5.17 eV in the ab plane and 4.85 along c, with a root mean square of 5.06. On their own k-mesh, these sums have 0.33 states per eV and atom at the Fermi level.", "The resistivity times λ is 12.5 × 10⁻¹⁶ Ω m² in the ab plane and 16.7 along c, with a harmonic mean of 13.6.", "The remaining notes are on the crystal's structure and ground state.", "The magnetic order is undecided, since the lowest states are too close to rank with confidence."]}, "run_times": {"this_property": ["r²SCAN single point with band energies, 32 runs (20 atoms, 288 k-points, spin-polarised): from 34 s (bands at 45 k-points) to 1.7 min (bands at 289 k-points) on 16 vCPUs (AMD EPYC), summing to 37 min.", "BoltzTraP2, band interpolation and Boltzmann transport, 5 runs (20 atoms): from 11 s (54 bands, 45 irreducible k-points) to 46 s (52 bands, 1,380 irreducible k-points) on 4 vCPUs (AMD EPYC), summing to 1.8 min.", "BoltzTraP2, band interpolation and Boltzmann transport (20 atoms, 54 bands, 3,468 irreducible k-points): 2.9 min on 32 vCPUs (AMD EPYC).", "Together these used 12 vCPU-hours."]}}